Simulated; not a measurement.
{"formula": "MnGaAm2O6", "space_group": "P2_1/c", "property": "relaxed structure and formation energy", "method": {"name": "r²SCAN+U (U = 1.7 eV on Mn)", "program": "dft", "known_error": "On oxides and halides with a U in our tests, it missed measured formation enthalpies by 0.03 eV per atom and volumes by 1% on average."}, "notes": ["DFT took every step of the relaxation. No distortion of lower symmetry was looked for, except any that an order of spins or orbitals brings, so the crystal may be unstable against one.", "The values with spin–orbit coupling rest on a further run, with no atom moved and the spins started along c. All the others leave it out. With Pa to Cm we haven't tested the coupling's effect on the formation energy against measurement, and it can differ much between functionals and between programs.", "The hull is built from a list of measured and predicted phases of these elements, in the same method. Most of those were relaxed by a learned potential and then loosely by DFT, which in a few left the potential's cell as it was.", "The energies of the metals with a U, and of O₂, F₂ and Cl₂, each have a shift that is fitted to measured formation enthalpies.", "The density takes Am's mass number as 243.", "A label such as O1 counts that element's sites, in the structure's order.", "Our list of phases has no other structure of this formula, so none was compared.", "Nearly all the compounds of Am from which the hull is built are copies of like elements' compounds, so a missing competing phase is likelier than usual.", "A partly filled 5f shell has several states in r²SCAN, and a calculation can end in one that is up to 0.1 eV per atom above the lowest, with another gap and another ranking of the magnetic orders. In our tests against measurement, r²SCAN bound trivalent americium too weakly, by about 0.8 eV for each Am atom, and tetravalent by 0.4. So it can make americium divalent where it really isn't.", "The moments on americium are the spins alone, without the orbital moment. In trivalent americium, the usual kind, the orbital moment cancels the spin, so americium may really have no moment.", "Americium has no stable isotope, so this crystal is radioactive.", "Its two gaps alone don't show whether spin–orbit coupling has inverted the bands.", "With spin–orbit coupling a gap in r²SCAN+U is usually too narrow, unless the bands are inverted, so it needn't be nearer the real one than the gap without.", "r²SCAN+U can choose the wrong magnetic order, or give one to a crystal that really has none."], "caution": "Some of these results are doubtful; see the notes after them.", "structure": {"cell": {"a": 5.406, "b": 5.701, "c": 9.3, "beta": 124.91}, "sites": [["Mn", "2a", 0, 0, 0], ["Ga", "2d", 0.5, 0, 0.5], ["Am", "4e", 0.2582, 0.0549, 0.7505], ["O", "4e", 0.1678, 0.0197, 0.2458], ["O", "4e", 0.2461, 0.6745, 0.04], ["O", "4e", 0.3372, 0.1876, 0.0354]], "relaxed_in": "r²SCAN+U (U = 1.7 eV on Mn)", "before_relaxation": {"source": "a guess, made by putting other elements into another crystal's structure, with its cell estimated from like compounds, by learned potentials and a fit to DFT's volumes", "space_group": "P2_1/c", "cell": {"a": 5.376, "b": 5.653, "c": 9.259, "beta": 125.14}, "sites": [["Mn", "2a", 0, 0, 0], ["Ga", "2d", 0.5, 0, 0.5], ["Am", "4e", 0.266, 0.0664, 0.7504], ["O", "4e", 0.1524, 0.0237, 0.2457], ["O", "4e", 0.2658, 0.684, 0.0491], ["O", "4e", 0.3387, 0.194, 0.0467]]}}, "values": {"formation_energy_eV_per_atom": -2.715, "energy_above_hull_meV_per_atom": 50, "band_gap_eV": 0.31, "gap_is_direct": false, "least_direct_gap_eV": 0.43, "density_g_per_cm3": 9.99, "volume_Å3_per_atom": 11.75, "magnetic_order": "ferrimagnetic", "kind_of_order_is_decided_in_this_method": true, "net_moment_μB_per_formula_unit": 8.0, "formation_energy_with_spin_orbit_eV_per_atom": -2.736, "band_gap_with_spin_orbit_eV": 0.19, "dimensions_of_bonding": 3, "is_polar": false, "nearest_neighbours_Å": {"Ga–O": 1.9, "Mn–O": 1.92, "Am–O": 2.32}, "neighbours": {"Mn": "6 O (2 at 1.92, 2 at 1.97 and 2 at 2.19 Å) [MnO₆ octahedron, uneven bonds]", "Ga": "6 O (2 at 1.90, 2 at 1.99 and 2 at 2.09 Å) [GaO₆ octahedron, uneven bonds]", "Am": "8 O at 2.32 to 2.72 Å [1 more O at 3.11 Å]", "O1": "1 Mn at 1.92 Å, 1 Ga at 1.99 Å (Mn–O–Ga 154°) and 2 Am at 2.36 and 2.47 Å", "O2": "1 Ga at 1.90 Å, 1 Mn at 2.19 Å and 3 Am (1 at 2.32, 1 at 2.60 and 1 at 2.72 Å)", "O3": "1 Mn at 1.97 Å, 1 Ga at 2.09 Å (Mn–O–Ga 150°) and 3 Am (1 at 2.38, 1 at 2.55 and 1 at 2.70 Å)"}, "shortest_distances_of_other_pairs_Å": {"Ga–Am": 3.17, "Mn–Am": 3.18, "Mn–Ga": 3.81, "Am–Am": 3.86}, "lowest_mixture_of_other_formulas": [{"formula": "MnGa2O4", "space_group": "Fd-3m", "share_of_atoms": 0.35, "formation_energy_eV_per_atom": -2.165, "structure_is_by_analogy": true}, {"formula": "Am9O16", "space_group": "P-1", "share_of_atoms": 0.312, "formation_energy_eV_per_atom": -3.286, "structure_is_by_analogy": true}, {"formula": "Am7O12", "space_group": "R-3", "share_of_atoms": 0.237, "formation_energy_eV_per_atom": -3.3, "structure_is_by_analogy": true}, {"formula": "MnO", "space_group": "Fm-3m", "share_of_atoms": 0.1, "formation_energy_eV_per_atom": -1.97, "structure_is_from": "the Materials Project"}], "energy_above_that_mixture_meV_per_atom": 50}, "notes_on_the_results": {"notes": ["Through its 6 O, Mn shares faces with 2 Am, edges with 4 Am, and corners with 6 Ga and 2 Am. Through its 6 O, Ga shares faces with 2 Am, edges with 4 Am, and corners with 6 Mn and 2 Am. Through its 8 O, Am shares faces with 1 Mn and 1 Ga, edges with 2 Mn, 2 Ga and 4 Am, and corners with 1 Mn, 1 Ga and 6 Am.", "The formation energy is relative to Mn's fitted energy, α-Ga, distorted double hcp Am (antiferromagnetic in r²SCAN, unlike the real metal) and O₂'s fitted energy.", "The relaxed crystal is itself among the listed phases, one built by analogy with a form of Nd₂MnGaO₆.", "Occupations of the d shells' natural orbitals, out of 1 for each spin, with U = 1.7 eV on Mn: Mn, majority 1.00, 0.99 × 2, 0.98, 0.45 and minority 0.25, 0.15, 0.10, 0.08, 0.07.", "The electrons with a U may settle in several states, and this is the lowest that a search found in this cell.", "The band gap is indirect, from Γ to the zone-boundary point k = (0.5, 0.5, −0.5). Both edges of the gap belong to the majority spin. The least direct gap within one spin lies at Γ. r²SCAN puts the filled 5f levels of americium too high and the empty ones too low, so the real gap may be much wider than r²SCAN's, as it was by 1.5 to 2 eV in our tests of three dioxides. Here k is in the reciprocal axes of the conventional cell."]}, "run_times": {"relaxation_and_ground_state": ["r²SCAN+U single point, 4 runs (20 atoms, spin-polarised): from 31 s (24 k-points, light settings) to 2.3 min (36 k-points) on 4 vCPUs (Intel Xeon), summing to 5.8 min.", "r²SCAN+U single point, 23 runs (spin-polarised): from 19 s (20 atoms, 60 k-points, light settings) to 81 s (20 atoms, 168 k-points) on 16 vCPUs (Intel Xeon), summing to 15 min.", "r²SCAN+U search for the lowest filling of the orbitals, 2 runs (20 atoms, 12 k-points, spin-polarised, light settings): 24 s to 1.8 min each on 4 vCPUs (Intel Xeon).", "r²SCAN+U relaxation, 2 runs (20 atoms, 90 k-points, spin-polarised): 3.3 min (8 steps) and 4.4 min (11 steps) on 16 vCPUs (Intel Xeon).", "r²SCAN+U single point with band energies, 3 runs (20 atoms, spin-polarised): from 40 s (60 k-points, bands at 20 k-points) to 91 s (168 k-points, bands at 166 k-points) on 16 vCPUs (Intel Xeon), summing to 3.0 min.", "r²SCAN+U+SOC single point with band energies, 2 runs (20 atoms, 60 k-points): 5.6 min (bands at 20 k-points) and 20 min (with a search for the band edges over many further k-points) on 16 vCPUs (Intel Xeon).", "Together these used 14 vCPU-hours."]}}